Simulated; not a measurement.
{"subject": "Segregation of B in place of Si to the Σ5 (310)[001] symmetric tilt boundary of NiSi2 (fluorite)", "series": ["Guests in place of Si at the Σ5 (310)[001] symmetric tilt boundary of NiSi2 (fluorite), in which the guest changes", "B in place of Si at the grain boundaries of NiSi2 (fluorite), in which the boundary changes"], "method": "Plane-wave PAW r²SCAN, at a cutoff of 480 eV, with no spin–orbit coupling, zero-point energy or entropy. The periodic cell has 168 sites and one guest for every 0.92 nm² of the boundary, 10.1 Å from its images. Its size is fixed, and its second boundary, whose atoms are held, is 12.3 Å away. The learned potential PET-MAD proposed forms at the boundary from 91 starts. r²SCAN relaxed 7 of those forms, mostly the likeliest to be lowest. The perfect crystal, in a cell of 96 sites, was searched likewise. Throughout, the perfect crystal included, the guest replaces one Si atom. It may prefer another sort of site, which isn't compared here. A guest beside a vacancy wasn't tried, and a large one may lie lower there. Relaxations ran to 0.015 eV/Å, looser than the program's default, on 4 k-points with a Gaussian smearing of 0.25 eV. Each energy is a single point on 28 k-points, at a smearing of 0.15 eV, with a search for lower electronic states, extrapolated to no smearing. In those the program solves a few k-points and interpolates to the rest, which isn't its default, and the search's trials take a coarser mesh. The other cells' meshes are about as dense. The other methods are such single points on r²SCAN's lowest structures, scaled to their own volume of NiSi2: PBEsol (360 eV, lengths × 1.0007) and RPBE (360 eV, lengths × 1.0174). Neighbours are an element's atoms up to 1.25 times as far as its nearest. A segregation energy is a form's energy less that of the guest's lowest form in the perfect crystal, so a negative one means that the boundary binds it. Whether the guest would dissolve or precipitate isn't tested.", "known_errors": "In our tests on 6 cases in conducting compounds, twice the area moved the lowest segregation energy by 0.03 eV on average (3% of the mean size, and at most 0.05 eV), and the change in the work of separation by 0.02 eV on average (2% of the mean size, and at most 0.03 eV). Harder searches on other potentials found a form over 0.05 eV lower, in the bulk or at the boundary, in 1 of 20 random cases, and on the faces in 1 of 20. The wider cells were of NiAl, RuAl and TiN, the searches were in those, ZrN and TaN, and neither had a silicide or an antisite. ", "lab_check": "Too few measurements could be compared to pass or fail our segregation energies in conducting compounds. Against the only one, a loosely measured free energy in NiAl, r²SCAN bound the guest too strongly, by 438% of the measured size.", "clean_boundary": {"method": "r²SCAN", "crystal": "fluorite", "sigma": 5, "disorientation_deg": 36.87, "energy_J_m2": 0.841, "excess_volume_A": 0.36, "roomiest_hole_radius_A": 2.58, "roomiest_hole_radius_in_the_bulk_A": 2.33, "repeat_in_coincidence_cells": 1, "found_by": "A search of 4,698 trials on interatomic potentials, ranked by the learned PET-MAD, varied the grains' slide, the boundary's number of atoms and its repeat, at the crystal's composition. r²SCAN relaxed the lowest candidates, and this is the lowest of those that ended soundly, or the simplest that ties with it."}, "in_the_perfect_crystal": [{"form": "in place of Si", "r²SCAN": {"site_without_the_guest": {"neighbours": "4 Ni at a mean 2.33 Å and 6 Si at a mean 2.69 Å", "Voronoi_volume_A3": 14.0}, "guest_to_neighbours_A": {"Ni": [2.27, 2.27, 2.27, 2.27], "Si": [2.63, 2.63, 2.64, 2.64, 2.64, 2.64]}, "guest_Voronoi_volume_A3": 13.1, "largest_move_of_the_host_A": 0.06, "guest_Bader_charge_e": -0.14}}], "at_the_boundary": [{"form": "in place of Si, on the plane (the roomiest site)", "such_places_per_nm2": 2.18, "r²SCAN": {"site_without_the_guest": {"neighbours": "1 Ni at a mean 2.19 Å and 4 Si at a mean 2.41 Å", "Voronoi_volume_A3": 16.1}, "guest_to_neighbours_A": {"Si": [2.11, 2.13, 2.14, 2.19], "Ni": [2.14]}, "guest_Voronoi_volume_A3": 12.9, "largest_move_of_the_host_A": 0.24, "guest_Bader_charge_e": -1.25, "segregation_energy_eV": -0.98}}, {"form": "in place of Si, 2.1 Å from the plane", "such_places_per_nm2": 2.18, "r²SCAN": {"site_without_the_guest": {"neighbours": "3 Ni at a mean 2.27 Å and 6 Si at a mean 2.63 Å", "Voronoi_volume_A3": 14.0}, "guest_to_neighbours_A": {"Ni": [2.11, 2.13, 2.21], "Si": [2.19, 2.4, 2.43, 2.57]}, "guest_Voronoi_volume_A3": 12.2, "largest_move_of_the_host_A": 0.33, "guest_Bader_charge_e": -0.35, "segregation_energy_eV": -0.56}}, {"form": "in place of Si, 1.0 Å from the plane", "such_places_per_nm2": 2.18, "r²SCAN": {"site_without_the_guest": {"neighbours": "3 Ni at a mean 2.33 Å and 6 Si at a mean 2.64 Å", "Voronoi_volume_A3": 14.8}, "guest_to_neighbours_A": {"Si": [2.12, 2.2, 2.35], "Ni": [2.2, 2.28, 2.3]}, "guest_Voronoi_volume_A3": 12.1, "largest_move_of_the_host_A": 0.53, "guest_Bader_charge_e": -0.66, "segregation_energy_eV": -0.35}}, {"form": "in place of Si, 1.8 Å from the plane", "such_places_per_nm2": 2.18, "r²SCAN": {"site_without_the_guest": {"neighbours": "3 Ni at a mean 2.33 Å and 5 Si at a mean 2.62 Å", "Voronoi_volume_A3": 15.1}, "guest_to_neighbours_A": {"Si": [2.11, 2.38, 2.4, 2.58], "Ni": [2.22, 2.26, 2.28]}, "guest_Voronoi_volume_A3": 12.8, "largest_move_of_the_host_A": 0.46, "guest_Bader_charge_e": -0.53, "segregation_energy_eV": -0.27}}, {"form": "in place of Si, 0.4 Å from the plane", "such_places_per_nm2": 2.18, "r²SCAN": {"site_without_the_guest": {"neighbours": "4 Ni at a mean 2.42 Å and 4 Si at a mean 2.54 Å", "Voronoi_volume_A3": 14.0}, "guest_off_that_site_A": 1.21, "guest_to_neighbours_A": {"Ni": [1.96, 2.42], "Si": [2.04, 2.08, 2.4, 2.43]}, "guest_Voronoi_volume_A3": 12.9, "largest_move_of_the_host_A": 0.33, "guest_Bader_charge_e": -1.05, "segregation_energy_eV": -0.26}}, {"form": "in place of Si, 2.0 Å from the plane", "such_places_per_nm2": 2.18, "r²SCAN": {"site_without_the_guest": {"neighbours": "4 Ni at a mean 2.30 Å and 5 Si at a mean 2.66 Å", "Voronoi_volume_A3": 13.8}, "guest_to_neighbours_A": {"Ni": [2.03, 2.18, 2.19, 2.23], "Si": [2.41, 2.43, 2.45, 2.53, 2.75]}, "guest_Voronoi_volume_A3": 11.3, "largest_move_of_the_host_A": 0.69, "guest_Bader_charge_e": -0.22, "segregation_energy_eV": -0.23}}, {"form": "in place of Si, 3.6 Å from the plane (the tightest site)", "such_places_per_nm2": 2.18, "r²SCAN": {"site_without_the_guest": {"neighbours": "4 Ni at a mean 2.30 Å and 6 Si at a mean 2.69 Å", "Voronoi_volume_A3": 13.7}, "guest_to_neighbours_A": {"Ni": [2.13, 2.23, 2.26, 2.28], "Si": [2.44, 2.55, 2.59, 2.69, 2.78, 2.81]}, "guest_Voronoi_volume_A3": 12.7, "largest_move_of_the_host_A": 0.15, "guest_Bader_charge_e": -0.12, "segregation_energy_eV": 0.0}}], "lowest_form": {"segregation_energy_eV": {"r²SCAN": -0.98, "PBEsol": -0.94, "RPBE": -0.9}, "agreement": "The methods agree on the sign. In r²SCAN, PBEsol and RPBE the boundary binds the guest. They span 0.08 eV, or 8% of the largest."}, "cohesion": {"method": "The cell is parted at the weakest cut that was found for the clean boundary (others may be as weak) by 13 Å of vacuum, with a dipole correction, and relaxed. The change in the work of separation is the guest's energy on the faces less that in its lowest form at the boundary (Rice and Wang's measure), so a positive one strengthens it and a negative one embrittles it. This is ideal brittle parting, with no plasticity, and it matters only as far as the guest gathers there. r²SCAN relaxed 4 of the potential's forms on the faces.", "lab_check": "Too few measurements could be compared to pass or fail our changes to cohesion in conducting compounds. r²SCAN had the right sign for 0 of 2 guests that mechanical tests find to strengthen NiAl's boundaries, or for 2 of 2 with the guest left where the cut finds it. No other compound was checked.", "doubts": ["Some of these results are doubtful; see the notes after them."], "with_the_guest_in_its_lowest_form_on_or_just_under_either_face": {"form": "in place of Si, 1.3 Å beneath the outermost plane of a face that ends in Si, though open to the vacuum", "r²SCAN": {"site_without_the_guest": {"neighbours": "2 Ni at a mean 2.31 Å and 4 Si at a mean 2.49 Å"}, "guest_off_that_site_A": 0.61, "guest_to_neighbours_A": {"Ni": [2.03, 2.15], "Si": [2.03, 2.06, 2.2, 2.24]}, "largest_move_of_the_host_A": 0.56, "guest_Bader_charge_e": -1.12, "change_in_work_function_eV": 0.13, "segregation_energy_eV": -0.98}, "change_in_work_of_separation_eV_per_guest": {"r²SCAN": 0.0, "PBEsol": 0.0, "RPBE": -0.11}, "at_this_coverage": {"r²SCAN": {"J_m2": 0.0, "percent_of_the_clean_work": 0.0}}, "agreement": "In RPBE it lowers the work of separation of the boundary. In r²SCAN and PBEsol the value is within 0.05 eV of zero. They span 0.11 eV, or 100% of the largest."}, "with_the_guest_left_where_that_cut_finds_it": {"form": "in place of Si, 1.9 Å beneath the outermost plane of a face, though open to the vacuum", "r²SCAN": {"site_without_the_guest": {"neighbours": "2 Ni at a mean 2.33 Å and 5 Si at a mean 2.58 Å"}, "guest_off_that_site_A": 0.69, "guest_to_neighbours_A": {"Ni": [2.07, 2.1], "Si": [2.1, 2.13, 2.24, 2.27]}, "largest_move_of_the_host_A": 0.43, "guest_Bader_charge_e": -0.84, "change_in_work_function_eV": 0.08, "segregation_energy_eV": -0.57}, "change_in_work_of_separation_eV_per_guest": {"r²SCAN": 0.41, "PBEsol": 0.4, "RPBE": 0.28}, "at_this_coverage": {"r²SCAN": {"J_m2": 0.07, "percent_of_the_clean_work": 3.0}}, "agreement": "The methods agree on the sign. In r²SCAN, PBEsol and RPBE it raises the work of this parting, which isn't the easiest. They span 0.13 eV, or 32% of the largest."}, "notes_on_the_results": {"doubts": ["Relaxed again without the guest, the host of the form that the cut leaves ends in another form, 0.23 eV below the clean parted cell in r²SCAN. The guest's energies there count from that host. If it takes that form only once the guest has gone, they're too high by as much.", "So its faces are metastable, and the value of a guest that disturbs them is unsure by up to about 0.9 eV."]}}, "structure": {"about": "The lowest form at the boundary, relaxed in r²SCAN, in Å, from the guest outwards. The boundary is normal to z.", "cell": [[5.386, 8.516, 0.0], [-5.386, 8.516, 0.0], [0.0, 0.0, 24.56]], "atoms": "B 0.00 0.00 0.00; Si -1.24 0.93 -1.43; Si 1.44 -1.47 -0.58; Si -1.22 -1.67 -0.55; Ni 0.01 0.70 2.02; Si 1.38 0.91 -1.43; Si 1.49 2.29 1.37; Si -1.38 2.43 1.31; Si 1.35 -1.07 2.83; Si -1.37 -1.07 2.84; Ni -2.52 -0.75 -2.43; Ni 0.23 -3.19 -1.66; Ni 0.11 1.81 -3.19; Ni 2.63 -2.24 1.24; Ni -2.72 -2.22 1.23; Ni 2.64 2.59 -0.62; Ni 2.80 -0.74 -2.41; Ni -2.71 2.56 -0.61; Si -3.81 -1.57 -0.70; Si -1.17 -2.41 -3.27; Ni -1.17 -4.07 0.09; Si -1.19 0.12 -4.08; Si 1.43 -4.05 0.04; Si -1.30 1.38 3.85; Si -3.91 0.92 -1.56; Si 1.46 0.13 -4.06; Si 1.29 1.38 3.88; Si -1.23 3.54 -2.21; Si 1.51 -2.40 -3.30; Si 4.02 -1.83 -0.62; Si 4.05 1.03 -1.57; Si 1.49 3.51 -2.41; Si -1.37 -3.72 2.29; Ni -1.20 4.44 0.07; Si 1.38 -3.75 2.39; Si 1.38 4.47 0.05; Si -3.89 2.33 1.40; Ni -0.01 -2.81 3.90; Si 3.99 -1.07 2.89; Si -4.01 -1.06 2.88; Ni 2.65 3.12 3.25; Ni -2.68 3.11 3.26; Ni 0.15 -1.55 -5.01; Si 5.34 -0.01 0.16; Ni 2.66 -0.28 4.73; Ni -2.68 -0.28 4.73; Si -1.35 4.79 2.28; Si 1.37 4.80 2.38; Si -1.23 -4.94 -2.19; Ni 0.23 5.30 -1.70; Si -3.86 -2.41 -3.31; Si -3.91 0.13 -4.07; Si -1.20 2.69 -4.87; Si 1.49 -4.99 -2.40; Si 1.49 2.69 -4.87; Si 4.03 1.43 3.93; Si 4.17 0.12 -4.06; Si -4.06 1.42 3.96; Si 1.34 -1.96 5.57; Si -1.35 -1.95 5.57; Ni -0.03 2.29 5.64; Ni -2.51 -4.13 -4.08; Si -1.40 -6.05 1.34; Ni -2.56 0.99 -5.74; Si -1.33 4.03 4.83; Si 1.31 4.01 4.87; Ni 2.82 0.99 -5.73; Ni -2.52 4.39 -4.08; Si 1.34 0.61 6.44; Si -1.38 0.61 6.45; Si -1.35 -4.50 4.82; Si -1.21 -3.25 -5.80; Si 1.33 -4.52 4.87; Si 1.52 -3.25 -5.79; Si -1.21 -0.70 -6.68; Si 1.50 -0.70 -6.68; Ni -0.01 5.73 3.90; Si -1.20 6.12 -3.26; Si 4.02 -1.94 5.56; Si -4.03 -1.95 5.56; Ni -0.01 -1.09 7.25; Ni 0.11 -6.68 -3.23; Ni 0.16 3.56 -6.56; Si 3.99 0.61 6.45; Si -4.03 0.61 6.44; Si -1.20 -5.82 -4.90; Si -1.18 1.86 -7.38; Si 1.49 -5.81 -4.89; Si -3.89 -0.70 -6.67; Si 1.47 1.84 -7.42; Si 4.18 -0.69 -6.67; Si -1.21 5.27 -5.79; Ni -2.69 -3.63 6.51; Ni 2.70 -3.63 6.51; Si 1.52 5.27 -5.78; Ni 0.00 -7.74 2.20; Si 1.33 3.17 7.34; Si -1.35 3.17 7.35; Ni 0.16 -4.95 -6.58; Ni -2.55 -2.37 -7.50; Ni 0.15 0.14 -8.36; Ni 2.84 -2.37 -7.51; Ni -0.03 -6.21 5.68; Ni 0.14 6.98 -4.99; Si -3.92 1.84 -7.42; Si 4.21 1.86 -7.38; Ni 2.65 1.49 8.17; Si 1.34 -2.76 8.16; Si -1.34 -2.76 8.17; Ni -2.74 1.49 8.17; Si -1.37 -0.23 8.94; Si 1.31 -0.23 8.97; Si 1.33 -5.34 7.36; Si -1.35 -5.34 7.36; Si -1.19 -4.07 -8.30; Si 1.48 -4.08 -8.32; Si -1.18 4.44 -8.29; Si 1.47 4.44 -8.32; Si -1.23 -1.59 -9.38; Si 1.53 -1.59 -9.37; Ni -2.54 2.73 -8.99; Si 4.01 -0.23 8.94; Ni 2.84 2.73 -8.99; Si -4.07 -0.23 8.96; Ni -5.24 0.14 -8.36; Ni 0.03 4.05 9.02; Si -1.23 1.08 -9.88; Ni 0.03 -4.46 9.03; Si -1.33 5.75 8.16; Si 1.33 5.76 8.16; Si 1.50 1.06 -9.99; Si -1.35 2.36 9.85; Si -3.86 -1.59 -9.37; Ni 2.68 -1.89 9.81; Ni -2.71 -1.89 9.81; Ni -0.01 7.43 7.23; Si 4.16 -1.59 -9.38; Si 1.37 2.32 10.06; Ni -0.09 0.58 10.57; Ni 0.14 -3.43 -10.07; Si 4.15 1.08 -9.87; Si -3.89 1.06 -9.98; Ni 0.14 5.09 -10.07; Ni -2.49 -0.41 -11.04; Si -1.33 -3.56 10.72; Si 1.46 -3.66 10.70; Ni 2.89 -0.41 -11.04; Si -1.37 3.55 -10.86; Si 1.55 3.41 -10.92; Si -1.36 -6.16 9.85; Si -1.41 -1.07 11.57; Si 1.47 -0.80 11.66; Si 1.46 4.85 10.70; Si -1.33 4.96 10.72; Si 1.37 -6.20 10.06; Si -1.37 -4.97 -10.86; Si 1.55 -5.10 -10.92; Si 3.97 -1.07 11.57; Si -3.92 -0.80 11.66; Ni 1.31 1.46 -12.20; Si -1.19 1.44 -12.22; Ni -2.50 3.29 11.66; Si 0.20 -2.64 -12.11; Ni 2.89 3.28 11.66; Ni -4.08 1.46 -12.20; Si 4.20 1.44 -12.22; Ni -0.09 -7.94 10.57; Si 0.20 5.87 -12.11"}, "run_times": ["relaxations with the learned potential PET-MAD, which propose the guest's sites, 3 runs (96 to 168 atoms): 60 to 647 s each on 16 vCPUs (AMD EPYC, Intel Xeon).", "r²SCAN relaxation, 14 runs (96 to 168 atoms): 52 to 530 s each on 8 vCPUs (AMD EPYC).", "r²SCAN single point, with a search for lower electronic states, in the DFT code, 2 runs (96 atoms): 416 to 467 s each on 8 vCPUs (AMD EPYC).", "PBEsol stresses of the perfect crystal, for its lattice, in the DFT code (3 atoms): 6 s on 16 vCPUs (AMD EPYC).", "PBEsol single point, with a search for lower electronic states, in the DFT code, 2 runs (96 atoms): 155 to 172 s each on 8 vCPUs (AMD EPYC).", "RPBE stresses of the perfect crystal, for its lattice, in the DFT code (3 atoms): 6 s on 16 vCPUs (AMD EPYC).", "RPBE single point, with a search for lower electronic states, in the DFT code, 2 runs (96 atoms): 180 to 210 s each on 8 vCPUs (AMD EPYC).", "r²SCAN single point, with a search for lower electronic states, in the DFT code (168 atoms): 38 s on one H100.", "r²SCAN single point, with a search for lower electronic states, in the DFT code, 7 runs (168 atoms): 595 to 833 s each on 16 vCPUs (AMD EPYC, Intel Xeon).", "PBEsol single point, with a search for lower electronic states, in the DFT code (168 atoms): 663 s on 16 vCPUs (Intel Xeon).", "PBEsol single point, with a search for lower electronic states, in the DFT code, 5 runs (168 atoms): 21 to 37 s each on one H200.", "RPBE single point, with a search for lower electronic states, in the DFT code (168 atoms): 225 s on 16 vCPUs (AMD EPYC).", "RPBE single point, with a search for lower electronic states, in the DFT code, 5 runs (168 atoms): 23 to 28 s each on one H200.", "r²SCAN relaxation (168 atoms): 20 s on one H200.", "r²SCAN relaxation, 8 runs (168 atoms): 190 to 313 s each on 16 vCPUs (AMD EPYC, Intel Xeon).", "r²SCAN single point, with a search for lower electronic states, in the DFT code, 4 runs (168 atoms): 47 to 58 s each on one H200."]}